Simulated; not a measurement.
{"formula": "Y3Pd3Al8", "space_group": "Immm", "property": "plasma frequency and Fermi velocity", "method": {"name": "r²SCAN", "program": "The DFT code and BoltzTraP2 26.3.1", "known_error": "In our tests on 28 metals, its plasma frequencies missed the measured ones by 13% in the median and were mostly too high, most of all in the magnets Fe and FeSn, at 1.7 and 2.6 times the measured."}, "notes": ["BoltzTraP2 interpolated the bands from 2392 irreducible k-points. The sums over the Fermi surface are at 300 K, without spin–orbit coupling. The plasma frequency is Drude's, unscreened. All electrons are taken to have one mean free path λ, which isn't calculated. Correlations that make electrons heavier are left out."], "values": {"plasma_frequency_eV": 3.1, "rms_fermi_velocity_1e5_m_per_s": 4.41, "resistivity_times_mean_free_path_1e-16_ohm_m2": 24.2, "lowest_plasma_frequency_eV": 2.66, "highest_plasma_frequency_eV": 3.33, "resistivity_times_mean_free_path_along_best_axis_1e-16_ohm_m2": 21.0, "resistivity_times_mean_free_path_along_worst_axis_1e-16_ohm_m2": 30.6}, "structure": {"cell": {"a": 4.305, "b": 9.914, "c": 12.22}, "sites": [["Y", "2a", 0, 0, 0], ["Y", "4i", 0, 0, 0.3123], ["Pd", "2d", 0.5, 0, 0.5], ["Pd", "4h", 0, 0.2106, 0.5], ["Al", "8l", 0, 0.2839, 0.1211], ["Al", "8l", 0, 0.3663, 0.3366]], "relaxed_in": "r²SCAN", "starting_structure": "a calculated one from the Alexandria database"}, "ground_state": {"method": "r²SCAN", "program": "dft", "energy_above_hull_meV_per_atom": 52, "magnetic_order": "none"}, "notes_on_the_results": {"notes": ["The plasma frequency is 3.33 eV along a, 3.26 along b and 2.66 along c, with a root mean square of 3.10. On their own k-mesh, these sums have 0.35 states per eV and atom at the Fermi level.", "The resistivity times λ is 21.0 × 10⁻¹⁶ Ω m² along a, 22.9 along b and 30.6 along c, with a harmonic mean of 24.2."]}, "run_times": {"this_property": ["r²SCAN single point with band energies, 10 runs (14 atoms, 160 k-points): from 9 s (bands at 60 k-points) to 30 s (bands at 1,196 k-points) on 16 vCPUs, summing to 3.3 min.", "BoltzTraP2, band interpolation and Boltzmann transport, 5 runs (14 atoms, 6 bands): from 3 s (60 irreducible k-points) to 30 s (2,392 irreducible k-points) on 4 vCPUs (AMD EPYC), summing to 47 s.", "Together these used 56 vCPU-minutes."]}}